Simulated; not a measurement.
{"formula": "NaUF6", "space_group": "Fm-3m", "property": "effective masses", "method": {"name": "r²SCAN+U without spin–orbit coupling or phonons, as the bare bands' conductivity masses, averaged over each edge's carriers at 300 K", "program": "The DFT code and BoltzTraP2 26.3.1"}, "notes": ["The distance to the next band is the least at one k-point, among the states within 0.1 eV of the edge.", "A density-of-states mass is that of one band with both spins which would hold as many carriers.", "The moments are held in their order, which a real crystal may have lost at 300 K. Another order, even of nearly the same energy, can halve or double a heavy mass.", "Values are capped at 50 mₑ. A heavier mass is only rough, and the interpolation's noise can make it far too light.", "These masses can depend strongly on the U, and with the same U two codes differed by a quarter in one of our tests. Real carriers in such a crystal may hop as small polarons, which are left out.", "In reality an actinide's 5f bands are much changed by spin–orbit coupling and by correlation, which are left out, so the figures for any edge that is made of them are only a rough guide.", "The remaining notes are on the crystal's structure and ground state.", "The ground state's moments on uranium are the spins alone, without the orbital moments that spin–orbit coupling brings. The real moments on uranium, and their order, may be quite different, or they may vanish.", "In our tests on UO₂, CeO₂ and CeF₃, the gap in r²SCAN+U was about 1 to 3 eV too narrow (against the measured gaps in Chen and Kaltsoyannis, J. Phys. Chem. C 126, 11426, 2022; Lukens et al., Chemical Science, 2023; and Itoh et al., Journal of Luminescence, 2009).", "With spin–orbit coupling a gap in r²SCAN+U is usually too narrow, so it needn't be nearer the real one than the gap without.", "r²SCAN+U can choose the wrong magnetic order, or give one to a crystal that really has none."], "caution": "Some of these results are doubtful; see the notes after them.", "values": {"electron_mass_mₑ": "over 50", "electron_density_of_states_mass_mₑ": "over 50", "conduction_bottom_at": "X", "distance_to_the_next_conduction_band_of_its_spin_eV": 0.0, "distance_to_the_conduction_bottom_of_the_other_spin_eV": 0.05, "hole_mass_mₑ": "over 50", "hole_density_of_states_mass_mₑ": 37, "effective_density_of_valence_states_at_300_K_per_cm3": 5.7e+21, "valence_top_at": "W", "distance_to_the_next_valence_band_of_its_spin_eV": 2.39, "distance_to_the_valence_top_of_the_other_spin_eV": 2.32}, "structure": {"cell": {"a": 8.715}, "sites": [["Na", "4a", 0, 0, 0], ["U", "4b", 0.5, 0.5, 0.5], ["F", "24e", 0.2614, 0, 0]], "relaxed_in": "r²SCAN+U (U = 1 eV on uranium)", "starting_structure": "a calculated one from the Materials Project"}, "ground_state": {"method": "r²SCAN+U", "program": "dft", "energy_above_hull_meV_per_atom": 0, "magnetic_order": "ferromagnetic", "kind_of_order_is_decided_in_this_method": false}, "notes_on_the_results": {"notes": ["Electrons, whose edge lies at X: 490 mₑ in all directions. Their density-of-states mass, that of one band with both spins which would hold as many carriers as all their valleys do, is 67 mₑ. Two bands of one spin meet at the edge, to within 5 meV. The other spin's edge lies about 0.05 eV higher.", "The valence band comes within 0.02 eV of its top at X too.", "Holes, whose edge lies at W: 8700 mₑ in all directions. Their band comes within 0.02 eV of that edge at X, where the gap counts as direct. Their density-of-states mass, that of one band with both spins which would hold as many carriers as all their valleys do, is 37.1 mₑ. At the edge's own wavevector, the next band of its spin lies 2.42 eV lower. Among the states within 0.1 eV of the edge, that vertical distance falls to about 2.39 eV. The other spin's edge lies about 2.32 eV lower.", "The remaining notes are on the crystal's structure and ground state.", "The magnetic order is undecided, since the lowest states are too close to rank with confidence."], "on_the_method": {"known_error": "We have no test on magnets or on bands as narrow as its electrons' and holes', whose masses depend strongly on the functional and the U, and whose real carriers often hop as small polarons."}}, "run_times": {"this_property": ["r²SCAN+U single point with band energies, 2 runs (8 atoms, 6×6×6 k-mesh, spin-polarised): 20 s (bands at 20 k-points) and 23 s (bands at 28 k-points) on 4 vCPUs (Intel Xeon).", "r²SCAN+U single point with band energies, 2 runs (8 atoms, 6×6×6 k-mesh, bands at 320 k-points, spin-polarised): 16 to 17 s each on 16 vCPUs (AMD EPYC).", "BoltzTraP2, band interpolation and Boltzmann transport (8 atoms, 10 bands, 20 irreducible k-points): 11 s on 4 vCPUs (AMD EPYC).", "Together these used 12 vCPU-minutes."]}}